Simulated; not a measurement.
{"formula": "C6H16F6N2OTi", "space_group": "P-1", "property": "refractive index and optical absorption", "method": {"name": "r²SCAN+rVV10 by independent particles, moved to HSE06's gap, without excitons, local fields, phonons or spin–orbit coupling", "program": "dft", "known_error": "In our tests on three crystals of molecules or rare-gas atoms the refractive index was 6 to 9% too high, partly because their relaxed cells are denser than the measured ones."}, "notes": ["The onsets rest on HSE06's gap, which is too narrow in such crystals, and leave out excitons, which lower a real edge and so take back much of that error, or reverse it. In our two tests, that gap lay 0.3 and 0.4 eV above the measured edge of absorption.", "Coordinates of k are in the reciprocal axes of the conventional cell.", "The remaining notes are on the crystal's structure and ground state.", "In a crystal of molecules, the gap in r²SCAN+rVV10 was typically 35 to 45% narrower than by G₀W₀ in our tests."], "structure": {"cell": {"a": 6.658, "b": 6.673, "c": 12.976, "alpha": 81.11, "beta": 87.5, "gamma": 64.57}, "sites": [["N", "2i", 0.2572, 0.2554, 0.1721], ["N", "2i", 0.4596, 0.3573, 0.2961], ["H", "2i", 0.0087, 0.3499, 0.2822], ["H", "2i", 0.0253, 0.4369, 0.8266], ["H", "2i", 0.1586, 0.5482, 0.3669], ["H", "2i", 0.1672, 0.2191, 0.1208], ["H", "2i", 0.2126, 0.6821, 0.2461], ["H", "2i", 0.2127, 0.5072, 0.5751], ["H", "2i", 0.2843, 0.9719, 0.2774], ["H", "2i", 0.3038, 0.5018, 0.0668], ["H", "2i", 0.2754, 0.7797, 0.8024], ["H", "2i", 0.352, 0.9835, 0.6446], ["H", "2i", 0.3744, 0.1403, 0.4038], ["H", "2i", 0.4577, 0.3269, 0.5751], ["H", "2i", 0.4246, 0.4814, 0.8282], ["H", "2i", 0.4533, 0.5942, 0.6549], ["H", "2i", 0.5039, 0.2216, 0.0603], ["H", "2i", 0.4727, 0.0598, 0.7958], ["Ti", "1a", 0, 0, 0], ["Ti", "1b", 0, 0, 0.5], ["C", "2i", 0.0925, 0.4318, 0.2299], ["C", "2i", 0.2203, 0.5247, 0.2885], ["C", "2i", 0.392, 0.0509, 0.2473], ["C", "2i", 0.4086, 0.3411, 0.1121], ["C", "2i", 0.439, 0.6393, 0.809], ["C", "2i", 0.4754, 0.1276, 0.3348], ["O", "2i", 0.3447, 0.4187, 0.6197], ["F", "2i", 0.037, 0.2664, 0.4886], ["F", "2i", 0.0417, 0.9525, 0.6442], ["F", "2i", 0.064, 0.7262, 0.9518], ["F", "2i", 0.1414, 0.0837, 0.886], ["F", "2i", 0.2673, 0.8722, 0.0779], ["F", "2i", 0.3074, 0.8343, 0.4848]], "relaxed_in": "r²SCAN+rVV10", "starting_structure": "a measured one from the Crystallography Open Database"}, "values": {"refractive_index_at_long_wavelengths": 1.56, "electronic_permittivity": 2.43, "refractive_index_at_589_nm": 1.57, "birefringence_at_long_wavelengths": 0.007, "birefringence_at_589_nm": 0.008, "abbe_number": 67, "onset_of_direct_absorption_at_1_per_μm_eV": 6.2, "onset_above_band_gap_eV": 0.01, "onset_of_direct_absorption_at_10_per_μm_eV": 7.09, "direct_absorption_at_589_nm_per_μm": 0, "efficiency_of_an_ideal_solar_cell_0.5_μm_thick_by_direct_absorption_percent": 0.0}, "ground_state": {"method": "r²SCAN+rVV10", "program": "dft", "energy_above_hull_meV_per_atom": 117, "magnetic_order": "none"}, "notes_on_the_results": {"notes": ["Every transition is moved up by 1.48 eV, which makes the least direct gap 6.20 eV, as in HSE06. That is also its band gap, to within 0.02 eV.", "The transition across r²SCAN+rVV10's least direct gap, at the zone-boundary point k = (0.5, 0.5, 0), is weak: its Kane energy 2|p|²/m is 0.03 eV, as a mean over polarisations. The first transition at that point whose mean Kane energy is 1 eV or more lies 1.42 eV higher.", "Some polarisation reaches 1 per μm at 6.20 eV, and each has done so by 6.30 eV. But they don't all reach it at once until 6.95 eV.", "Up to 13 eV, the mean ε₂, smoothed by 0.1 eV, has peaks of 2.2 at 7.6 eV, 0.58 at 8.6 eV, 1.9 at 10.2 eV and 2.3 at 11.1 eV.", "The remaining notes are on the crystal's structure and ground state.", "Its volume ends 7% smaller than in the measured structure from which it began. The calculation leaves out thermal and zero-point expansion."]}, "run_times": {"this_property": ["HSE06 single point with band energies (64 atoms, 12 k-points, bands at 7 k-points): 64 s on 16 vCPUs (Intel Xeon).", "r²SCAN+rVV10 single point with independent-particle optics (64 atoms, 40 k-points, 20-point k-mesh for the optics, 257 bands, k·p interpolation between the k-points): 74 s on 16 vCPUs (Intel Xeon).", "r²SCAN+rVV10 single point with independent-particle optics (64 atoms, 40 k-points, 1 k-point for the optics, 107 empty bands): 23 s on 16 vCPUs (AMD EPYC).", "Together these used 43 vCPU-minutes."]}}